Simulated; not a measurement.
{"layers_of": "CO", "formula": "CO", "series": "Only the coverage changes.", "face": "Al₃Sc(111)", "about": "Part of a network of reactions for the thermal atomic layer deposition of Al3Sc on itself. The slab was cut from the crystal at rev-vdW-DF2's lattice (a = 4.094 Å), and is 7.3 Å thick, with its lowest 50% of atoms held and Al and Sc outermost. In rev-vdW-DF2 it had the lowest surface energy of 9 endings of 5 low-index faces that aren't polar, each in its smallest cell, at chemical potentials midway between those of the film's equilibria with its two neighbouring solids. In rev-vdW-DF2's tests of this slab with Cl, CO and an adatom, a finer k-mesh than the energies' moved an energy of adsorption by up to 0.03 eV (2.3%), a wider cell (where the site was the same) by 0.04 eV (2.8%), and more held layers by 0.11 eV (7.6%), where the percentages are of those energies' mean size.", "method": "Plane-wave PAW DFT in our DFT code. rev-vdW-DF2 made the structures and vibrations, from starts that learned potentials proposed, and r²SCAN+rVV10, optB88-vdW and RPBE are single points on those structures. optB88-vdW is close kin to rev-vdW-DF2, so their agreement shows little. RPBE has no dispersion, so it binds large fragments too weakly, to the slab and to each other. A star marks what is adsorbed. Energies are electronic, with no zero-point energy unless they say so. PET-MAD ran with D3 dispersion. The slab is Al48Sc16, with its lowest 32 atoms held, in a cell of 1.16 nm² by 25 Å, with a dipole correction. Its k-mesh is 2×2 shifted for structures and 3×3 shifted for energies, which are extrapolated from a Gaussian smearing of 0.2 eV. Each energy had a search for lower electronic states. rev-vdW-DF2's also tested for a magnet, and the other methods have spin only where it found one. Each layer is the lowest that was found with every copy whole and touching the slab, and with no atom of the slab over about 1.8 Å from its site. It has to repeat with the cell, so an order that doesn't fit is missed. Copies may not come within bonding distance, of about 1.25 single bonds, except by metal, Si or B atoms, or as bare P. Nothing here tests a layer against breaking up, or against a compound of the film.", "known_errors": ["Against 9 binding energies of H, O and small molecules on Ru, Rh and Ir, derived from measurements, the mean absolute error was 0.33 eV (29% of the mean size) in rev-vdW-DF2, 0.49 (43%) in r²SCAN+rVV10, 0.33 (29%) in optB88-vdW and 0.29 (25%) in RPBE. In rev-vdW-DF2, all of them were too strong. RPBE's error is mostly that of NH₃ and two alkanes, which it binds too weakly or not at all. In rev-vdW-DF2, 7 differences between them of over 0.2 eV (0.61 on average) were 25% off, and 100% had the right sign. So rev-vdW-DF2 missed our pass mark (0.2 eV and 25%, with differences under 50% off and 85% right in sign). Trends between faces are barely tested. No measured case had a halogen, a precursor or a large ligand, or was on Mo or a compound.", "Against the 7 densest layers seen in vacuum on Ru and Rh, the mean absolute error was 0.10 of a layer (17% of the mean size) in rev-vdW-DF2, 0.14 (23%) in r²SCAN+rVV10, 0.10 (17%) in optB88-vdW and 0.08 (14%) in RPBE. Ours end where one more molecule binds by under 30 kT, partly at assumed temperatures, and Cl's and Br's were 56% and 31% too dense in rev-vdW-DF2, though slow sticking may limit the measured ones. Against 2 measured falls of binding with coverage on Ru, the mean absolute error was 0.18 eV (41% of the mean size) in rev-vdW-DF2, 0.15 (34%) in r²SCAN+rVV10, 0.18 (40%) in optB88-vdW and 0.07 (16%) in RPBE. So rev-vdW-DF2 met our pass mark (20% in the layers, and 0.2 eV and 50% in the falls). No measured case was of a large ligand, or on Mo or a compound.", "For 42 random fragments and faces, a search twice as long from another seed differed by 0.010 eV a copy on average over 216 counts (4% of their mean change with coverage), and 0.24 at worst, where no atom of the slab had moved by over 0.8 Å. Where one had, it was 0.037 eV a copy on average over 69 counts (11% of their mean change with coverage), and 0.23 at worst.", "In 54 random cases with no spin in the narrower cells, VASP's r²SCAN+rVV10 gave the changes in a copy's mean energy with coverage within 0.011 eV of this program's on average (2.4% of their mean size), and 0.05 eV at worst."], "search": "At each count the learned potential PET-MAD began 64 to 112 relaxations, of ordered and random arrangements and of changes to the lowest. Another learned potential also ranked the lowest, with short anneals. DFT relaxed up to 5 of each count, and a lower one may exist.", "reaction": "CO(g) → CO*", "how_to_read": "A further copy's energy is the mean for those added since the row before. Structures have z from the clean slab's highest atom. Only the last listed copy vibrates, with everything else still, and it needn't be a typical one.", "clean_face_in_rev-vdW-DF2": {"sides_Å": [[11.58, 0.0], [-5.79, 10.03]], "repeats_of_its_smallest_cell": 4, "work_function_eV": 4.43, "highest_atoms_Å": "Sc 0.00 0.00 -0.20; Sc -2.90 5.02 -0.20; Sc 5.79 0.00 -0.20; Sc 2.89 5.02 -0.20; Al -2.90 10.00 -0.02; Al -0.01 4.99 -0.02; Al 2.89 10.00 -0.02; Al 5.78 4.99 -0.02; Al 1.43 2.52 0.00; Al -1.46 7.53 0.00; Al 7.22 2.52 0.00; Al 4.33 7.53 0.00; Al -1.43 2.53 -0.02; Al -4.32 7.54 -0.02; Al 4.36 2.53 -0.02; Al 1.47 7.54 -0.02"}, "layers": [{"copies": 1, "per_nm²": 0.9, "each_further_copy_eV": {"rev-vdW-DF2": -1.16, "r²SCAN+rVV10": -1.15, "optB88-vdW": -1.17, "RPBE": -0.79, "range": "0.38 eV, 36% of their mean size (0.02 eV without RPBE)", "signs": "agree"}, "in_rev-vdW-DF2": {"copies_by_their_bonds": {"C to 1 Sc": 1}, "bonds_to_the_slab_Å": {"C–Sc": "2.23"}, "mean_bader_charge_e": -0.36, "work_function_eV": 4.65, "largest_move_of_a_slab_atom_Å": 0.02, "the_last_copy's_wavenumbers_cm-1": "29 34 269 333 337 1965", "structure_Å": "C -2.87 5.00 2.02; O -2.85 4.99 3.17"}}, {"copies": 4, "per_nm²": 3.4, "each_further_copy_eV": {"rev-vdW-DF2": -1.15, "r²SCAN+rVV10": -1.14, "optB88-vdW": -1.16, "RPBE": -0.78, "range": "0.38 eV, 36% of their mean size (0.02 eV without RPBE)", "signs": "agree"}, "mean_of_all_copies_eV": {"rev-vdW-DF2": -1.16, "r²SCAN+rVV10": -1.14, "optB88-vdW": -1.17, "RPBE": -0.79}, "in_rev-vdW-DF2": {"copies_by_their_bonds": {"C to 1 Sc": 4}, "bonds_to_the_slab_Å": {"C–Sc": "2.24"}, "to_the_nearest_other_copy_Å": "5.78", "mean_bader_charge_e": -0.34, "work_function_eV": 5.17, "largest_move_of_a_slab_atom_Å": 0.02, "the_last_copy's_wavenumbers_cm-1": "31 32 266 331 334 1977", "structure_Å": "C -2.92 5.03 2.04; O -2.92 5.04 3.19; C 2.87 5.03 2.04; O 2.86 5.03 3.19; C -0.03 10.04 2.04; O -0.04 10.04 3.19; C -0.03 0.01 2.04; O -0.04 0.01 3.19"}}, {"copies": 6, "per_nm²": 5.2, "each_further_copy_eV": {"rev-vdW-DF2": -0.98, "r²SCAN+rVV10": -1.01, "optB88-vdW": -0.95, "RPBE": -0.48, "range": "0.53 eV, 62% of their mean size (0.06 eV without RPBE)", "signs": "agree"}, "mean_of_all_copies_eV": {"rev-vdW-DF2": -1.1, "r²SCAN+rVV10": -1.1, "optB88-vdW": -1.09, "RPBE": -0.68}, "in_rev-vdW-DF2": {"copies_by_their_bonds": {"C to 1 Sc": 6}, "bonds_to_the_slab_Å": {"C–Sc": "2.19 to 2.24"}, "to_the_nearest_other_copy_Å": "2.54 to 4.22", "mean_bader_charge_e": -0.49, "work_function_eV": 5.47, "largest_move_of_a_slab_atom_Å": 0.16, "the_last_copy's_wavenumbers_cm-1": "49 89 288 337 378 1856", "structure_Å": "C 3.94 4.41 1.73; O 4.35 4.17 2.79; C 5.83 -0.03 2.05; O 5.85 -0.05 3.20; C 1.71 5.70 1.65; O 1.24 5.97 2.69; C 5.77 10.03 2.04; O 5.76 10.04 3.19; C -2.95 6.24 1.74; O -2.98 6.71 2.80; C 8.76 3.70 1.69; O 8.79 3.17 2.73"}}, {"copies": 8, "per_nm²": 6.9, "each_further_copy_eV": {"rev-vdW-DF2": -0.8, "r²SCAN+rVV10": -0.87, "optB88-vdW": -0.77, "RPBE": -0.25, "range": "0.62 eV, 92% of their mean size (0.10 eV without RPBE)", "signs": "agree"}, "mean_of_all_copies_eV": {"rev-vdW-DF2": -1.02, "r²SCAN+rVV10": -1.04, "optB88-vdW": -1.01, "RPBE": -0.58}, "in_rev-vdW-DF2": {"copies_by_their_bonds": {"C to 1 Sc": 8}, "bonds_to_the_slab_Å": {"C–Sc": "2.20 to 2.21"}, "to_the_nearest_other_copy_Å": "2.60", "mean_bader_charge_e": -0.53, "work_function_eV": 5.66, "largest_move_of_a_slab_atom_Å": 0.16, "the_last_copy's_wavenumbers_cm-1": "74 86 282 345 366 1852", "structure_Å": "C 7.65 4.41 1.77; O 7.21 4.14 2.82; C 1.83 4.46 1.77; O 1.39 4.21 2.82; C 7.02 0.66 1.67; O 7.52 0.93 2.69; C 1.22 0.69 1.67; O 1.71 0.98 2.69; C -1.06 9.47 1.77; O -1.50 9.22 2.82; C 4.75 9.42 1.77; O 4.32 9.16 2.82; C 4.13 5.67 1.67; O 4.62 5.95 2.69; C -1.68 5.71 1.67; O -1.19 5.99 2.69"}}, {"copies": 10, "per_nm²": 8.6, "each_further_copy_eV": {"rev-vdW-DF2": -0.58, "r²SCAN+rVV10": -0.63, "optB88-vdW": -0.61, "RPBE": -0.06, "range": "0.57 eV, 121% of their mean size (0.05 eV without RPBE)", "signs": "agree"}, "mean_of_all_copies_eV": {"rev-vdW-DF2": -0.93, "r²SCAN+rVV10": -0.96, "optB88-vdW": -0.93, "RPBE": -0.47}, "in_rev-vdW-DF2": {"copies_by_their_bonds": {"C to 1 Sc": 8, "C to 1 Al": 2}, "bonds_to_the_slab_Å": {"C–Al": "2.01", "C–Sc": "2.19 to 2.21"}, "to_the_nearest_other_copy_Å": "2.56 to 3.15", "mean_bader_charge_e": -0.53, "work_function_eV": 5.68, "largest_move_of_a_slab_atom_Å": 0.18, "the_last_copy_is_bonded": "C to 1 Al", "the_last_copy's_wavenumbers_cm-1": "68 71 268 309 341 2000", "structure_Å": "C 4.06 5.60 1.68; O 4.50 5.86 2.73; C 7.64 4.32 1.70; O 7.21 4.06 2.76; C -1.73 5.60 1.68; O -1.29 5.85 2.73; C 1.12 0.68 1.69; O 1.59 0.94 2.73; C -1.13 9.45 1.69; O -1.57 9.20 2.74; C 1.36 7.46 1.99; O 1.39 7.47 3.14; C 10.45 -0.58 1.69; O 10.01 -0.84 2.74; C 6.92 0.69 1.69; O 7.39 0.94 2.72; C 1.85 4.32 1.70; O 1.42 4.06 2.76; C -4.43 7.46 1.99; O -4.40 7.47 3.13"}}, {"copies": 12, "per_nm²": 10.3, "each_further_copy_eV": {"rev-vdW-DF2": -0.56, "r²SCAN+rVV10": -0.61, "optB88-vdW": -0.59, "RPBE": -0.01, "range": "0.60 eV, 136% of their mean size (0.05 eV without RPBE)", "signs": "too near zero to tell"}, "mean_of_all_copies_eV": {"rev-vdW-DF2": -0.87, "r²SCAN+rVV10": -0.9, "optB88-vdW": -0.88, "RPBE": -0.4}, "in_rev-vdW-DF2": {"copies_by_their_bonds": {"C to 1 Sc": 8, "C to 1 Al": 4}, "bonds_to_the_slab_Å": {"C–Al": "2.02", "C–Sc": "2.19 to 2.20"}, "to_the_nearest_other_copy_Å": "2.57 to 3.16", "mean_bader_charge_e": -0.53, "work_function_eV": 5.71, "largest_move_of_a_slab_atom_Å": 0.14, "the_last_copy_is_bonded": "C to 1 Al", "the_last_copy's_wavenumbers_cm-1": "65 74 264 305 345 2007", "structure_Å": "C -4.69 9.40 1.65; O -4.27 9.16 2.71; C 3.99 4.38 1.65; O 4.41 4.14 2.71; C 1.10 9.40 1.65; O 1.52 9.15 2.71; C -1.80 4.38 1.65; O -1.37 4.14 2.71; C 4.66 0.65 1.66; O 4.23 0.90 2.72; C 7.56 5.67 1.66; O 7.13 5.92 2.72; C 4.66 10.68 1.66; O 4.23 10.93 2.72; C 1.77 5.67 1.66; O 1.34 5.92 2.72; C 7.29 2.48 1.99; O 7.26 2.50 3.13; C -1.40 7.50 1.99; O -1.42 7.51 3.13; C 1.50 2.48 1.99; O 1.47 2.50 3.13; C 4.39 7.50 1.99; O 4.37 7.51 3.13"}}, {"copies": 13, "per_nm²": 11.2, "mean_of_all_copies_eV": {"rev-vdW-DF2": -0.78, "r²SCAN+rVV10": -0.81, "optB88-vdW": -0.79, "RPBE": -0.26}, "in_rev-vdW-DF2": {"copies_by_their_bonds": {"C to 1 Al and 1 Sc": 5, "C to 1 Sc": 5, "C to 1 Al": 2, "C to 3 Al and 2 Sc; O to 1 Al and 1 Sc": 1}, "bonds_to_the_slab_Å": {"C–Al": "1.92 to 2.54", "C–Sc": "2.18 to 2.57", "O–Al": "1.79", "O–Sc": "2.37"}, "to_the_nearest_other_copy_Å": "2.40 to 2.96", "work_function_eV": 5.63, "largest_move_of_a_slab_atom_Å": 1.07, "the_last_copy_is_bonded": "C to 3 Al and 2 Sc; O to 1 Al and 1 Sc", "the_last_copy's_wavenumbers_cm-1": "210 257 327 533 713 764", "structure_Å": "C -1.14 9.15 1.63; O -1.50 8.86 2.70; C 4.16 2.29 1.98; O 4.28 2.23 3.12; C -0.96 1.77 2.33; O -1.38 2.49 3.11; C 7.57 4.68 2.15; O 7.22 4.45 3.21; C 4.44 9.15 2.39; O 4.00 8.63 3.32; C 2.01 6.45 1.68; O 1.72 6.90 2.72; C 4.19 5.43 1.76; O 4.64 5.59 2.82; C 1.23 0.39 2.36; O 1.89 0.48 3.29; C -1.62 5.63 1.78; O -1.10 5.93 2.78; C -4.50 7.50 2.01; O -4.42 7.48 3.16; C 1.78 4.06 1.71; O 1.39 3.74 2.76; C 0.91 10.46 1.65; O 1.34 10.66 2.71; C 9.13 1.62 0.12; O 8.39 2.67 0.86"}}, {"copies": 14, "per_nm²": 12.1, "mean_of_all_copies_eV": {"rev-vdW-DF2": -0.73, "r²SCAN+rVV10": -0.77, "optB88-vdW": -0.74, "RPBE": -0.16}, "in_rev-vdW-DF2": {"copies_by_their_bonds": {"C to 1 Sc": 6, "C to 1 Al and 1 Sc": 2, "C to 2 Al and 1 Sc": 2, "C to 2 Al": 2, "C to 3 Al and 2 Sc; O to 1 Al and 1 Sc": 2}, "bonds_to_the_slab_Å": {"C–Al": "1.93 to 2.52", "C–Sc": "2.19 to 2.52", "O–Al": "1.82", "O–Sc": "2.17 to 2.18"}, "to_the_nearest_other_copy_Å": "2.39 to 2.81", "work_function_eV": 5.89, "largest_move_of_a_slab_atom_Å": 0.64, "the_last_copy_is_bonded": "C to 3 Al and 2 Sc; O to 1 Al and 1 Sc", "the_last_copy's_wavenumbers_cm-1": "262 334 381 479 577 912", "structure_Å": "C 4.16 4.11 1.70; O 4.58 3.87 2.75; C -1.77 5.58 1.82; O -1.29 6.01 2.79; C 6.92 0.57 1.83; O 7.39 1.00 2.79; C 4.32 9.23 1.53; O 3.83 9.09 2.59; C 11.49 1.13 1.78; O 11.41 1.58 2.85; C 2.80 1.65 1.71; O 2.80 1.57 2.88; C 7.62 4.29 2.27; O 7.30 4.16 3.36; C 1.26 -0.90 1.70; O 1.68 -1.15 2.75; C -5.88 6.66 1.71; O -5.88 6.58 2.88; C 1.42 4.22 1.53; O 0.94 4.07 2.59; C 2.81 6.15 1.78; O 2.73 6.59 2.85; C -1.07 9.31 2.28; O -1.39 9.17 3.36; C -0.12 7.05 0.04; O 0.67 7.70 1.05; C 8.57 2.03 0.04; O 9.36 2.69 1.05"}}, {"copies": 16, "per_nm²": 13.8, "each_further_copy_eV": {"rev-vdW-DF2": -0.05, "r²SCAN+rVV10": -0.18, "optB88-vdW": -0.17, "RPBE": 0.39, "range": "0.57 eV, 289% of their mean size (0.13 eV without RPBE)", "signs": "differ, but only by RPBE's"}, "mean_of_all_copies_eV": {"rev-vdW-DF2": -0.65, "r²SCAN+rVV10": -0.7, "optB88-vdW": -0.67, "RPBE": -0.09}, "in_rev-vdW-DF2": {"copies_by_their_bonds": {"C to 1 Al": 12, "C to 1 Sc": 4}, "bonds_to_the_slab_Å": {"C–Al": "1.99", "C–Sc": "2.20"}, "to_the_nearest_other_copy_Å": "2.80 to 2.90", "mean_bader_charge_e": -0.46, "work_function_eV": 5.93, "largest_move_of_a_slab_atom_Å": 0.23, "the_last_copy_is_bonded": "C to 1 Al", "the_last_copy's_wavenumbers_cm-1": "158 169 296 341 383 1968", "structure_Å": "C -5.80 10.03 1.89; O -5.79 10.03 3.05; C 8.68 5.02 1.89; O 8.68 5.02 3.05; C 2.89 5.02 1.89; O 2.89 5.02 3.05; C -0.01 10.03 1.89; O 0.00 10.03 3.05; C 4.28 2.48 2.02; O 4.36 2.53 3.17; C 1.39 7.50 2.02; O 1.47 7.54 3.17; C -4.40 7.50 2.02; O -4.32 7.54 3.17; C -1.51 2.48 2.02; O -1.43 2.53 3.17; C 1.48 2.49 2.01; O 1.41 2.53 3.16; C -1.41 7.50 2.01; O -1.49 7.54 3.16; C 4.38 7.50 2.01; O 4.30 7.54 3.16; C 7.27 2.49 2.01; O 7.20 2.53 3.16; C 2.89 10.09 2.02; O 2.89 10.00 3.17; C 5.78 5.08 2.02; O 5.79 4.99 3.17; C -0.01 5.08 2.02; O 0.00 4.99 3.17; C 2.89 0.06 2.02; O 2.89 -0.03 3.17"}}], "denser_layers": "With 17 copies PET-MAD's relaxations left no such layer: a copy broke up (22 starts); two copies came within bonding distance (10 starts). DFT didn't try that count. So the last row is where the search ended, and a real layer may saturate before or after it.", "unevenness": "In rev-vdW-DF2 these counts lie above patches of a thinner and a denser layer: 13 (0.35 eV a cell). Either the copies gather into islands, or the denser layer rebuilds the face, or the cell or the search missed a lower arrangement.", "lower_structures": ["In rev-vdW-DF2, with 1 in the cell, a start in which a copy broke up ended 2.36 eV a cell lower, so that layer is at best metastable.", "In rev-vdW-DF2, with 13 in the cell, a start in which a copy broke up ended 2.79 eV a cell lower, so that layer is at best metastable.", "In rev-vdW-DF2, with 14 in the cell, a start in which a copy broke up ended 2.32 eV a cell lower, so that layer is at best metastable.", "In rev-vdW-DF2, with 16 in the cell, a start in which one of the slab's atoms left its site ended 0.73 eV a cell lower, so that layer is at best metastable."], "whether_the_methods_agree_on_further_copies": {"margin_eV": 0.05, "on_each_member's_sign": {"agree": 5, "disagree": 1, "too_close_to_tell": 1}, "on_each_pair's_order": {"agree": 19, "disagree": 0, "too_close_to_tell": 2}}, "doubts": ["Some of these results are doubtful; see the notes after them."], "notes_on_the_results": {"doubts": ["With 13 in the cell, atoms of the slab move by up to 1.1 Å, which the listed structures don't show. So those energies include a lifting of atoms or a rebuilding of the face, which wasn't searched for itself. They can lie several eV a cell above the lowest, so no further copy's energy is listed between such a row and the next."]}, "run_times": ["a search for a fragment's layers with the learned potential PET-MAD (104 atoms): 6,010 s on 16 vCPUs (Intel Xeon).", "anneals by molecular dynamics, and relaxations with a learned potential, and not DFT, 9 runs (66 to 96 atoms): 29 to 116 s each on one shared H100.", "relaxations with a learned potential, and not DFT, 9 runs (66 to 96 atoms): 1 to 3 s each on one shared H100.", "rev-vdW-DF2 relaxation of a slab in our DFT code, 39 runs (64 to 96 atoms): 17 to 391 s each on 16 vCPUs (AMD EPYC, Intel Xeon).", "rev-vdW-DF2 single point on a slab in our DFT code, with a search for lower electronic states, 11 runs (64 to 96 atoms): 14 to 371 s each on 16 vCPUs (AMD EPYC).", "r²SCAN+rVV10 single point on a slab in our DFT code, with a search for lower electronic states, 10 runs (64 to 96 atoms): 59 to 157 s each on 16 vCPUs (AMD EPYC, Intel Xeon).", "optB88-vdW single point on a slab in our DFT code, with a search for lower electronic states, 10 runs (64 to 96 atoms): 22 to 60 s each on 16 vCPUs (AMD EPYC).", "RPBE single point on a slab in our DFT code, with a search for lower electronic states, 10 runs (64 to 96 atoms): 12 to 48 s each on 16 vCPUs (AMD EPYC).", "rev-vdW-DF2 force constants of an adsorbate by finite differences in our DFT code, 9 runs (66 to 96 atoms): 128 to 263 s each on 16 vCPUs (AMD EPYC, Intel Xeon)."]}